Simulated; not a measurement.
{"formula": "TiMo2Te6", "space_group": "C2/m", "property": "optical response and colour of a metal", "method": {"name": "r²SCAN+rVV10", "program": "dft", "known_error": "In our tests on 21 metals, its reflectance near 633 nm missed the measured one by 4 percentage points in the median, but by 19 to 28 in copper, TiN and AuAl₂, and in an earlier test by 38 in VN."}, "notes": ["The spectrum is that of independent particles, without local fields or spin–orbit coupling. The free electrons' damping isn't calculated, but taken as 0.1 eV. The transitions between bands are smeared by 0.1 eV, and their lifetimes, which would smooth peaks and dips, are left out.", "A reflectance is a flat surface's at normal incidence, and the colour is that of its mirror reflection in daylight. They and ε are means over polarisations. The film is free-standing and has that mean ε, and the sunlight is AM1.5G. The sphere is far smaller than the wavelength, and a value for a range is a mean over photon energy. The dip is the lowest clear local minimum from 390 to 750 nm, and its place is only rough.", "Local fields would change ε most for light polarised perpendicular to its layers.", "The lowest plasmon is taken as the first energy at which ε₁ rises through zero with an ε₂ under 2, or under 5 if that zero is sharp. The strongest peak of energy loss can lie far higher. Over 8 eV ε₁ often grazes zero, so the plasmon can be many eV wide, and another zero could have counted. Its energy hasn't been tested against measurement."], "values": {"unscreened_plasma_energy_of_free_electrons_eV": 1.87, "least_unscreened_plasma_energy_over_polarisations_eV": 1.26, "polarisation_of_plasmon_and_onset": "in the direction in which the crystal conducts best", "lowest_plasmon_eV": 18.41, "interband_onset_eV": null, "reflectance_percent": {"450 nm": 43, "550 nm": 40, "633 nm": 38, "650 nm": 37}, "permittivity_at_633_nm": {"ε1": 11, "ε2": 9.8}, "dip_in_reflectance": {"wavelength_nm": 690, "reflectance_percent": 37}, "interband_ε2": {"0.5 eV": 20, "0.75 eV": 14, "1 eV": 11, "1.25 eV": 11, "1.5 eV": 11, "2 eV": 9.9, "3 eV": 15, "5 eV": 8.0}, "colour_CIELAB": {"L*": 69, "a*": -1, "b*": -4, "C*": 4}, "sunlight_absorbed_by_an_opaque_piece_percent": 59, "daylight_through_a_10_nm_film_percent": 34, "width_of_hyperbolic_range_eV": 0.0, "absorption_of_a_small_sphere_in_water_um2_per_um3": {"400 to 700 nm": 8.5, "700 to 1350 nm": 4.9}, "mean_interband_ε2_from_800_to_2500_nm": 13}, "structure": {"cell": {"a": 15.235, "b": 3.586, "c": 9.537, "beta": 113.13}, "sites": [["Ti", "2a", 0, 0, 0], ["Mo", "4i", 0.3091, 0, 0.6261], ["Te", "4i", 0.0386, 0, 0.3082], ["Te", "4i", 0.3184, 0, 0.3518], ["Te", "4i", 0.3562, 0, 0.9546]], "relaxed_in": "r²SCAN+rVV10", "starting_structure": "a calculated one from the Alexandria database"}, "ground_state": {"method": "r²SCAN+rVV10", "program": "dft", "energy_above_hull_meV_per_atom": 69, "magnetic_order": "none"}, "notes_on_the_results": {"notes": ["The free electrons' plasma energy is 1.87 eV (2.3 along b, 1.9 at 51° from c and 1.3 at 28° from a). The plasmon is given for light polarised in the direction in which the crystal conducts best. That polarisation's ε₁ first rises through zero at 0.96 eV, but with an ε₂ of 19 that is too damped to count as a plasmon. The lowest zero that is sharp, or has little loss, is the plasmon at 18.41 eV.", "Up to 8 eV, the mean ε₂ of the transitions between bands has a local peak of 16 at 3.3 eV. For light polarised in the direction in which the crystal conducts best, the ε₂ of the transitions between bands is already over 1 at 0.3 eV, the lowest energy that is looked at, so no onset is given. A clear window, in which it stays under 1 just above the plasmon, is looked for only where the plasmon lies under 5 eV.", "At 633 nm, depending on the polarisation, the reflectance runs from 34 to 41%, a contrast of 7 points.", "The absorption of a small sphere of it in water has no strong, clear peak between 0.5 and 5 eV, but rises to 64 μm² per μm³ by 5 eV. The sphere's plasmon needs ε₁ near −3.5 and a small ε₂.", "From 5.18 eV to 6.12 eV, ε₁ is negative for one polarisation and positive for another, and that is the widest of several such stretches. But to count as hyperbolic it has to be larger in size than ε₂ in both, and no such range is 0.05 eV wide. Within that stretch it comes nearest at 5.88 eV, where ε is −1.8 + 4.2i along b and 1.3 + 7.1i at 30° from a."]}, "run_times": {"this_property": ["r²SCAN+rVV10 single point with independent-particle optics (9 atoms, 288 k-points, 150 bands, k·p interpolation between the k-points): 44 s on 16 vCPUs (AMD EPYC)."]}}